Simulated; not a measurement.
{"material": "Cd₀.₈₇₅Mg₀.₁₂₅S₀.₇₅Te₀.₂₅/In₀.₇₅Ga₀.₂₅As on Hg₀.₃₁₂₅Mg₀.₆₈₇₅Se(110)", "family": "junctions between semiconductors of different families", "design": {"substrate": "Hg0.3125Mg0.6875Se", "face": "110", "first": "Cd0.875Mg0.125S0.75Te0.25", "second": "In0.75Ga0.25As"}, "junction": "Cd₀.₈₇₅Mg₀.₁₂₅S₀.₇₅Te₀.₂₅/In₀.₇₅Ga₀.₂₅As on Hg₀.₃₁₂₅Mg₀.₆₈₇₅Se(110)", "substrate": "Hg0.3125Mg0.6875Se", "face": "110", "method": "VASP. Each layer is strained to the substrate's lattice and relaxed in r²SCAN+rVV10. Its band edges are HSE06's, plus the shift that spin–orbit coupling gives the valence edge in r²SCAN. A superlattice of the two, relaxed in r²SCAN, lines them up. An alloy's conduction edge is the centre of its lowest unfolded valley. Its valence edge comes from the centre of its cell's three top levels, split again by the standard three-band formula, with its parents' calculated splitting under this strain and the cell's own strength of spin–orbit coupling.", "check_against_measurements": {"summary": "Against 14 measured junctions between families, the barrier for holes missed by 0.38 eV on average and by up to 0.75. Ten have germanium or its tin alloy as one side, six of them from one laboratory, and all ten steps came out too large in size. Only two join a III–V to a II–VI, and both came out about 0.2 eV too small. The other two, with silicon and copper chloride, came out 0.6 eV too small, and silicon-rich layers were left out of these rules after that was seen. Ten were measured on (001), where the offset depends on the interface's make-up, and all were calculated on (110). Barriers for electrons missed by 0.34 on average, their changes were no better than predicting none, and the gaps weren't scored.", "properties": {"barrier for holes": {"bar": "missed, with values 0.38 eV off on average against a bar of 0.34, though its error in a change is 0.17 where predicting no change has 0.49", "least_change_taken_as_resolved": "0.65 eV"}}, "failed": {"barrier for electrons": "an error in a change of 0.34 eV, against a bar of 0.17 and 0.33 for predicting no change"}}, "limits": "The atoms are at rest and the interfaces abrupt. Each layer is taken as coherent and uniform, whether or not it could be grown so. This method's gaps are mostly too small, by up to about 0.3 eV in cubic III–V compounds, 0.5 in cubic II–VI ones and 0.9 in ZnO, so it can close a narrow gap that is really open. Real interfaces between families mix and dope each other, which is left out. Against the centre of the top levels in cells of 256 atoms, in r²SCAN without spin–orbit coupling, an alloy's valence edge was mostly within 0.04 eV, but up to 0.12 too low in alloys of very unlike anions, whose highest, partly localised level lay up to 0.18 above it. The small cell also mixes the valleys, so the conduction edge can lie 0.3 eV above the cell's lowest level, and is then uncertain by about 0.1.", "definition": "A barrier is the step in energy that a carrier meets in passing from the first layer into the second, as the mean of the superlattice's two interfaces. For electrons it is the second layer's conduction edge less the first's, and for holes the first layer's valence edge less the second's.", "barriers_eV": {"HSE06": {"electrons": -0.405, "holes": -0.867}, "HSE06 with spin–orbit coupling": {"electrons": -0.405, "holes": -0.818}}, "alignment_as_calculated": "of type I, with both carriers in the second layer, though its smaller barrier is near enough to zero for the method's error to change the type", "first_layer": {"material": "Cd0.875Mg0.125S0.75Te0.25", "cell": "one special quasirandom structure of 32 atoms", "unstrained_a_by_Vegards_law_A": 6.006, "mean_strain_in_plane_percent": -0.02, "strain_along_growth_axis_percent": -0.1, "mean_tensile_stress_in_plane_GPa": 0.1, "mean_bond_lengths_A": {"Cd–S": 2.56, "Cd–Te": 2.779, "Mg–S": 2.463, "Mg–Te": 2.764}, "band_gap_eV": {"HSE06": 1.73, "HSE06 with spin–orbit coupling": 1.589}, "HSE06_valleys_above_conduction_edge_eV": {"Γ": [0.0], "L": [1.72, 1.68, 1.74, 1.7], "X": [2.04, 2.04, 1.98], "Δ": [2.16, 2.15, 2.09]}, "splitting_of_top_two_valence_bands_from_its_parents_under_this_strain_eV": 0.001, "small_cells_own_highest_level_above_the_valence_edge_eV": 0.229, "structure_before_relaxing": {"cell_A": [[8.492, 0.0, 0.0], [0.0, 12.01, 0.0], [0.0, 0.0, 8.495]], "symbols": ["Cd", "S", "Cd", "S", "Cd", "Te", "Cd", "Te", "Cd", "S", "Cd", "S", "Cd", "Te", "Cd", "S", "Cd", "S", "Cd", "S", "Mg", "Te", "Cd", "S", "Cd", "S", "Cd", "S", "Cd", "S", "Mg", "S"], "positions_A": [[0.0, 0.0, 1.062], [0.0, 1.501, 3.185], [2.123, 3.002, 3.185], [2.123, 4.504, 1.062], [0.0, 0.0, 5.309], [0.0, 1.501, 7.433], [2.123, 3.002, 7.433], [2.123, 4.504, 5.309], [0.0, 6.005, 1.062], [0.0, 7.506, 3.185], [2.123, 9.008, 3.185], [2.123, 10.509, 1.062], [0.0, 6.005, 5.309], [0.0, 7.506, 7.433], [2.123, 9.008, 7.433], [2.123, 10.509, 5.309], [4.246, 0.0, 1.062], [4.246, 1.501, 3.185], [6.369, 3.002, 3.185], [6.369, 4.504, 1.062], [4.246, 0.0, 5.309], [4.246, 1.501, 7.433], [6.369, 3.002, 7.433], [6.369, 4.504, 5.309], [4.246, 6.005, 1.062], [4.246, 7.506, 3.185], [6.369, 9.008, 3.185], [6.369, 10.509, 1.062], [4.246, 6.005, 5.309], [4.246, 7.506, 7.433], [6.369, 9.008, 7.433], [6.369, 10.509, 5.309]]}, "structure_after_relaxing": {"cell_A": [[8.492, 0.0, 0.0], [0.0, 12.01, 0.0], [0.0, 0.0, 8.485]], "symbols": ["Cd", "S", "Cd", "S", "Cd", "Te", "Cd", "Te", "Cd", "S", "Cd", "S", "Cd", "Te", "Cd", "S", "Cd", "S", "Cd", "S", "Mg", "Te", "Cd", "S", "Cd", "S", "Cd", "S", "Cd", "S", "Mg", "S"], "positions_A": [[-0.02, -0.202, 1.186], [-0.041, 1.428, 3.156], [2.139, 2.779, 3.068], [2.179, 4.566, 1.202], [-0.007, -0.154, 5.172], [-0.034, 1.459, 7.446], [2.145, 3.153, 7.607], [2.161, 4.556, 5.224], [0.006, 5.916, 1.205], [-0.022, 7.575, 3.144], [2.129, 8.932, 3.19], [2.15, 10.45, 1.131], [-0.156, 6.062, 5.163], [-0.064, 7.609, 7.463], [2.266, 9.137, 7.406], [2.191, 10.5, 5.219], [4.266, -0.126, 1.192], [4.287, 1.401, 3.21], [6.348, 2.939, 3.18], [6.337, 4.541, 1.157], [4.248, -0.159, 5.084], [4.279, 1.408, 7.371], [6.346, 3.279, 7.425], [6.319, 4.54, 5.208], [4.271, 6.075, 1.08], [4.272, 7.56, 3.158], [6.366, 8.99, 3.171], [6.34, 10.415, 1.071], [4.391, 6.217, 5.317], [4.332, 7.609, 7.468], [6.19, 9.216, 7.416], [6.292, 10.47, 5.271]]}}, "second_layer": {"material": "In0.75Ga0.25As", "cell": "one special quasirandom structure of 32 atoms", "unstrained_a_by_Vegards_law_A": 5.977, "mean_strain_in_plane_percent": 0.47, "strain_along_growth_axis_percent": -0.26, "mean_tensile_stress_in_plane_GPa": 0.6, "mean_bond_lengths_A": {"Ga–As": 2.488, "In–As": 2.632}, "band_gap_eV": {"HSE06": 0.458, "HSE06 with spin–orbit coupling": 0.365}, "HSE06_valleys_above_conduction_edge_eV": {"Γ": [0.0], "L": [1.03, 1.04, 1.11, 1.1], "X": [1.62, 1.62, 1.56], "Δ": [1.68, 1.67, 1.63]}, "splitting_of_top_two_valence_bands_from_its_parents_under_this_strain_eV": 0.035, "small_cells_own_highest_level_above_the_valence_edge_eV": 0.004, "structure_before_relaxing": {"cell_A": [[8.492, 0.0, 0.0], [0.0, 12.01, 0.0], [0.0, 0.0, 8.429]], "symbols": ["In", "As", "In", "As", "In", "As", "In", "As", "In", "As", "In", "As", "Ga", "As", "Ga", "As", "In", "As", "In", "As", "Ga", "As", "In", "As", "In", "As", "In", "As", "Ga", "As", "In", "As"], "positions_A": [[0.0, 0.0, 1.054], [0.0, 1.501, 3.161], [2.123, 3.002, 3.161], [2.123, 4.504, 1.054], [0.0, 0.0, 5.268], [0.0, 1.501, 7.375], [2.123, 3.002, 7.375], [2.123, 4.504, 5.268], [0.0, 6.005, 1.054], [0.0, 7.506, 3.161], [2.123, 9.008, 3.161], [2.123, 10.509, 1.054], [0.0, 6.005, 5.268], [0.0, 7.506, 7.375], [2.123, 9.008, 7.375], [2.123, 10.509, 5.268], [4.246, 0.0, 1.054], [4.246, 1.501, 3.161], [6.369, 3.002, 3.161], [6.369, 4.504, 1.054], [4.246, 0.0, 5.268], [4.246, 1.501, 7.375], [6.369, 3.002, 7.375], [6.369, 4.504, 5.268], [4.246, 6.005, 1.054], [4.246, 7.506, 3.161], [6.369, 9.008, 3.161], [6.369, 10.509, 1.054], [4.246, 6.005, 5.268], [4.246, 7.506, 7.375], [6.369, 9.008, 7.375], [6.369, 10.509, 5.268]]}, "structure_after_relaxing": {"cell_A": [[8.492, 0.0, 0.0], [0.0, 12.01, 0.0], [0.0, 0.0, 8.431]], "symbols": ["In", "As", "In", "As", "In", "As", "In", "As", "In", "As", "In", "As", "Ga", "As", "Ga", "As", "In", "As", "In", "As", "Ga", "As", "In", "As", "In", "As", "In", "As", "Ga", "As", "In", "As"], "positions_A": [[0.023, -0.041, 1.034], [0.007, 1.502, 3.169], [2.141, 3.018, 3.224], [2.133, 4.476, 1.056], [0.018, -0.028, 5.286], [-0.001, 1.532, 7.369], [2.143, 3.026, 7.317], [2.123, 4.68, 5.27], [0.019, 6.028, 1.032], [0.0, 7.453, 3.263], [2.141, 8.979, 3.209], [2.126, 10.365, 0.951], [0.021, 6.051, 5.285], [0.098, 7.539, 7.269], [2.146, 8.977, 7.315], [2.219, 10.511, 5.361], [4.227, -0.04, 1.038], [4.232, 1.413, 3.271], [6.346, 3.026, 3.228], [6.36, 4.506, 1.05], [4.227, -0.023, 5.291], [4.245, 1.442, 7.273], [6.347, 3.032, 7.321], [6.369, 4.709, 5.287], [4.229, 6.022, 1.033], [4.245, 7.423, 3.255], [6.35, 8.978, 3.221], [6.371, 10.454, 1.056], [4.227, 6.041, 5.287], [4.153, 7.509, 7.281], [6.354, 8.978, 7.323], [6.27, 10.601, 5.272]]}}, "superlattice_before_relaxing": {"cell_A": [[8.492, 0.0, 0.0], [0.0, 12.01, 0.0], [0.0, 0.0, 33.832]], "symbols": ["Cd", "S", "Cd", "S", "Cd", "Te", "Cd", "Te", "Cd", "S", "Cd", "S", "Cd", "Te", "Cd", "S", "Cd", "S", "Cd", "S", "Mg", "Te", "Cd", "S", "Cd", "S", "Cd", "S", "Cd", "S", "Mg", "S", "Cd", "S", "Cd", "S", "Cd", "Te", "Cd", "Te", "Cd", "S", "Cd", "S", "Cd", "Te", "Cd", "S", "Cd", "S", "Cd", "S", "Mg", "Te", "Cd", "S", "Cd", "S", "Cd", "S", "Cd", "S", "Mg", "S", "In", "As", "In", "As", "In", "As", "In", "As", "In", "As", "In", "As", "Ga", "As", "Ga", "As", "In", "As", "In", "As", "Ga", "As", "In", "As", "In", "As", "In", "As", "Ga", "As", "In", "As", "In", "As", "In", "As", "In", "As", "In", "As", "In", "As", "In", "As", "Ga", "As", "Ga", "As", "In", "As", "In", "As", "Ga", "As", "In", "As", "In", "As", "In", "As", "Ga", "As", "In", "As"], "positions_A": [[8.473, 11.808, 1.186], [8.452, 1.428, 3.156], [2.139, 2.779, 3.068], [2.179, 4.566, 1.202], [8.485, 11.856, 5.172], [8.458, 1.459, 7.446], [2.145, 3.153, 7.607], [2.161, 4.556, 5.224], [0.006, 5.916, 1.205], [8.47, 7.575, 3.144], [2.129, 8.932, 3.19], [2.15, 10.45, 1.131], [8.337, 6.062, 5.163], [8.428, 7.609, 7.463], [2.266, 9.137, 7.406], [2.191, 10.5, 5.219], [4.266, 11.884, 1.192], [4.287, 1.401, 3.21], [6.348, 2.939, 3.18], [6.337, 4.541, 1.157], [4.248, 11.851, 5.084], [4.279, 1.408, 7.371], [6.346, 3.279, 7.425], [6.319, 4.54, 5.208], [4.271, 6.075, 1.08], [4.272, 7.56, 3.158], [6.366, 8.99, 3.171], [6.34, 10.415, 1.071], [4.391, 6.217, 5.317], [4.332, 7.609, 7.468], [6.19, 9.216, 7.416], [6.292, 10.47, 5.271], [8.473, 11.808, 9.671], [8.452, 1.428, 11.641], [2.139, 2.779, 11.553], [2.179, 4.566, 9.687], [8.485, 11.856, 13.657], [8.458, 1.459, 15.932], [2.145, 3.153, 16.092], [2.161, 4.556, 13.709], [0.006, 5.916, 9.69], [8.47, 7.575, 11.63], [2.129, 8.932, 11.675], [2.15, 10.45, 9.616], [8.337, 6.062, 13.648], [8.428, 7.609, 15.948], [2.266, 9.137, 15.891], [2.191, 10.5, 13.704], [4.266, 11.884, 9.677], [4.287, 1.401, 11.695], [6.348, 2.939, 11.665], [6.337, 4.541, 9.642], [4.248, 11.851, 13.569], [4.279, 1.408, 15.856], [6.346, 3.279, 15.91], [6.319, 4.54, 13.693], [4.271, 6.075, 9.565], [4.272, 7.56, 11.643], [6.366, 8.99, 11.656], [6.34, 10.415, 9.556], [4.391, 6.217, 13.802], [4.332, 7.609, 15.953], [6.19, 9.216, 15.901], [6.292, 10.47, 13.756], [0.023, 11.969, 18.004], [0.007, 1.502, 20.139], [2.141, 3.018, 20.195], [2.133, 4.476, 18.026], [0.018, 11.982, 22.256], [8.491, 1.532, 24.339], [2.143, 3.026, 24.287], [2.123, 4.68, 22.24], [0.019, 6.028, 18.002], [0.0, 7.453, 20.233], [2.141, 8.979, 20.179], [2.126, 10.365, 17.921], [0.021, 6.051, 22.255], [0.098, 7.539, 24.239], [2.146, 8.977, 24.285], [2.219, 10.511, 22.331], [4.227, 11.97, 18.008], [4.232, 1.413, 20.241], [6.346, 3.026, 20.198], [6.36, 4.506, 18.02], [4.227, 11.987, 22.261], [4.245, 1.442, 24.243], [6.347, 3.032, 24.292], [6.369, 4.709, 22.258], [4.229, 6.022, 18.003], [4.245, 7.423, 20.225], [6.35, 8.978, 20.191], [6.371, 10.454, 18.027], [4.227, 6.041, 22.257], [4.153, 7.509, 24.251], [6.354, 8.978, 24.293], [6.27, 10.601, 22.243], [0.023, 11.969, 26.435], [0.007, 1.502, 28.57], [2.141, 3.018, 28.626], [2.133, 4.476, 26.457], [0.018, 11.982, 30.687], [8.491, 1.532, 32.77], [2.143, 3.026, 32.718], [2.123, 4.68, 30.671], [0.019, 6.028, 26.433], [0.0, 7.453, 28.664], [2.141, 8.979, 28.61], [2.126, 10.365, 26.352], [0.021, 6.051, 30.686], [0.098, 7.539, 32.67], [2.146, 8.977, 32.716], [2.219, 10.511, 30.762], [4.227, 11.97, 26.439], [4.232, 1.413, 28.672], [6.346, 3.026, 28.629], [6.36, 4.506, 26.451], [4.227, 11.987, 30.692], [4.245, 1.442, 32.674], [6.347, 3.032, 32.723], [6.369, 4.709, 30.689], [4.229, 6.022, 26.434], [4.245, 7.423, 28.656], [6.35, 8.978, 28.622], [6.371, 10.454, 26.458], [4.227, 6.041, 30.688], [4.153, 7.509, 32.682], [6.354, 8.978, 32.724], [6.27, 10.601, 30.674]]}, "superlattice_after_relaxing": {"cell_A": [[8.492, 0.0, 0.0], [0.0, 12.01, 0.0], [0.0, 0.0, 33.832]], "symbols": ["Cd", "S", "Cd", "S", "Cd", "Te", "Cd", "Te", "Cd", "S", "Cd", "S", "Cd", "Te", "Cd", "S", "Cd", "S", "Cd", "S", "Mg", "Te", "Cd", "S", "Cd", "S", "Cd", "S", "Cd", "S", "Mg", "S", "Cd", "S", "Cd", "S", "Cd", "Te", "Cd", "Te", "Cd", "S", "Cd", "S", "Cd", "Te", "Cd", "S", "Cd", "S", "Cd", "S", "Mg", "Te", "Cd", "S", "Cd", "S", "Cd", "S", "Cd", "S", "Mg", "S", "In", "As", "In", "As", "In", "As", "In", "As", "In", "As", "In", "As", "Ga", "As", "Ga", "As", "In", "As", "In", "As", "Ga", "As", "In", "As", "In", "As", "In", "As", "Ga", "As", "In", "As", "In", "As", "In", "As", "In", "As", "In", "As", "In", "As", "In", "As", "Ga", "As", "Ga", "As", "In", "As", "In", "As", "Ga", "As", "In", "As", "In", "As", "In", "As", "Ga", "As", "In", "As"], "positions_A": [[8.513, 11.852, 0.981], [8.453, 1.281, 3.104], [2.134, 2.625, 3.001], [2.136, 4.396, 1.107], [8.484, 11.714, 5.109], [8.462, 1.342, 7.365], [2.147, 3.042, 7.492], [2.167, 4.45, 5.111], [0.027, 5.922, 0.956], [8.466, 7.469, 3.011], [2.13, 8.82, 3.064], [2.133, 10.304, 0.923], [8.339, 5.952, 5.033], [8.419, 7.485, 7.356], [2.257, 9.015, 7.301], [2.195, 10.372, 5.103], [4.239, 11.863, 0.913], [4.282, 1.239, 3.077], [6.35, 2.786, 3.139], [6.369, 4.44, 1.14], [4.249, 11.723, 4.977], [4.271, 1.281, 7.266], [6.342, 3.15, 7.334], [6.32, 4.427, 5.13], [4.233, 5.922, 1.048], [4.28, 7.457, 3.108], [6.37, 8.898, 3.115], [6.373, 10.408, 1.053], [4.396, 6.111, 5.26], [4.325, 7.495, 7.409], [6.182, 9.089, 7.35], [6.282, 10.35, 5.221], [8.472, 11.692, 9.588], [8.447, 1.306, 11.563], [2.129, 2.664, 11.443], [2.17, 4.446, 9.579], [8.488, 11.705, 13.558], [8.445, 1.363, 15.801], [2.135, 3.059, 16.032], [2.157, 4.419, 13.614], [0.003, 5.811, 9.602], [8.469, 7.448, 11.567], [2.129, 8.811, 11.57], [2.147, 10.33, 9.515], [8.346, 5.934, 13.599], [8.433, 7.577, 15.863], [2.273, 9.157, 15.871], [2.198, 10.38, 13.596], [4.258, 11.774, 9.591], [4.278, 1.284, 11.622], [6.344, 2.818, 11.555], [6.338, 4.424, 9.542], [4.239, 11.736, 13.495], [4.274, 1.299, 15.809], [6.332, 3.21, 15.798], [6.315, 4.435, 13.568], [4.266, 5.948, 9.497], [4.266, 7.432, 11.577], [6.359, 8.858, 11.548], [6.335, 10.304, 9.468], [4.373, 6.085, 13.739], [4.308, 7.538, 15.878], [6.162, 9.143, 15.769], [6.276, 10.36, 13.632], [-0.041, 11.941, 18.219], [0.004, 1.657, 20.199], [2.15, 3.182, 20.24], [2.153, 4.629, 18.064], [0.024, 12.126, 22.324], [8.493, 1.649, 24.425], [2.145, 3.141, 24.381], [2.119, 4.79, 22.334], [-0.02, 6.046, 18.249], [-0.004, 7.582, 20.376], [2.145, 9.092, 20.295], [2.151, 10.521, 18.107], [0.024, 6.171, 22.375], [0.102, 7.665, 24.342], [2.15, 9.103, 24.387], [2.219, 10.637, 22.438], [4.288, 12.002, 18.319], [4.238, 1.583, 20.4], [6.341, 3.177, 20.254], [6.343, 4.57, 18.015], [4.231, 12.11, 22.382], [4.25, 1.564, 24.352], [6.351, 3.151, 24.379], [6.375, 4.828, 22.343], [4.272, 6.141, 18.081], [4.246, 7.538, 20.306], [6.343, 9.096, 20.254], [6.338, 10.436, 18.023], [4.225, 6.146, 22.336], [4.159, 7.633, 24.323], [6.361, 9.106, 24.368], [6.278, 10.728, 22.311], [0.025, 12.083, 26.519], [0.01, 1.614, 28.653], [2.146, 3.132, 28.715], [2.14, 4.597, 26.548], [0.023, 12.121, 30.79], [8.502, 1.619, 32.908], [2.143, 3.1, 32.757], [2.128, 4.804, 30.758], [0.021, 6.142, 26.517], [0.002, 7.573, 28.733], [2.144, 9.098, 28.713], [2.131, 10.484, 26.456], [0.024, 6.181, 30.75], [0.111, 7.597, 32.752], [2.157, 9.019, 32.756], [2.225, 10.634, 30.866], [4.233, 12.084, 26.53], [4.24, 1.53, 28.745], [6.353, 3.145, 28.73], [6.363, 4.623, 26.545], [4.235, 12.121, 30.767], [4.247, 1.538, 32.755], [6.359, 3.096, 32.796], [6.375, 4.827, 30.802], [4.236, 6.146, 26.508], [4.253, 7.543, 28.733], [6.356, 9.106, 28.722], [6.374, 10.568, 26.547], [4.233, 6.171, 30.768], [4.149, 7.545, 32.805], [6.354, 8.99, 32.768], [6.276, 10.718, 30.794]]}, "run_times": ["r²SCAN+rVV10 relaxation of a strained layer in VASP, 2 runs (32 atoms): 2,340 to 4,623 s each on 16 vCPUs (AMD EPYC).", "r²SCAN and HSE06 levels of a strained layer in VASP, 2 runs (32 atoms): 2,134 to 2,483 s each on 16 vCPUs (AMD EPYC).", "r²SCAN levels of a strained layer, without and with spin–orbit coupling, in VASP, 2 runs (32 atoms): 531 to 1,148 s each on 16 vCPUs (AMD EPYC).", "r²SCAN relaxation of the superlattice in VASP, 2 runs (128 atoms): 4,156 to 4,481 s each on 60 vCPUs (AMD EPYC)."]}